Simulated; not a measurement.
{"formula": "CuRhO3", "space_group": "Cmmm", "property": "orbital make-up of the electronic states", "method": {"name": "r²SCAN+U (U = 3 eV on Cu), with Löwdin's projections of the states", "program": "our DFT code", "known_error": "In our tests on eleven compounds of Cr to Ni, VASP's U, which acts on other orbitals than our DFT code's, gave the d states 1 to 9 points more of the valence edge, in one made the lowest empty state another band's, and moved the d states' centre up by up to 0.4 eV and the anion's p down by up to 0.6 in the five where those were compared, while another choice of orbitals often changes a share by 10 to 60% of itself."}, "notes": ["Our DFT code projects the states on free atoms' orbitals, made orthogonal by Löwdin's method, and our own script averages over energy, so counts and shares are approximate.", "A shell's centre is the mean energy of the middle 80% of its filled states, over all its element's atoms, and its marks are the means around their 10% and 90% points. Its count includes its share of the bonds, so a formally empty shell has one too.", "What a shell has below the lowest energy that is counted, as in the 2s bands of N, O and F, is left out, so its count can be short.", "Energies are from the Fermi level, and states are counted down to −12 eV. A shell may have gaps between its marks, so its centre is a mean and needn't be a level. Weight in a distant band can pull a mark far out, and the centre too.", "The U lowers the filled states of the shell that it acts on and raises the empty ones, so these figures depend on its size.", "Densities of states are of both spins, and are converged to about 5%, except beside narrow peaks and in dips. Those at the Fermi level are averaged over about 0.1 eV, so beside a steep edge they take in its tail.", "The rest of the states lies in shells that aren't named, such as most elements' outer s, or in no orbital, as between the atoms. Most metals' empty p shells aren't projected on, so their neighbours' counts and shares take in part of that weight.", "The remaining notes are on the crystal's structure and ground state.", "r²SCAN+U can choose the wrong magnetic order, or give one to a crystal that really has none."], "caution": "The crystal's structure or ground state is in some doubt; see the notes after the results.", "structure": {"cell": {"a": 7.063, "b": 9.673, "c": 3.053}, "sites": [["Cu", "2a", 0, 0, 0], ["Cu", "2b", 0.5, 0, 0], ["Rh", "4f", 0.25, 0.25, 0.5], ["O", "4j", 0, 0.1423, 0.5], ["O", "8p", 0.1889, 0.3697, 0]], "relaxed_in": "r²SCAN+U (U = 3 eV on Cu)", "starting_structure": "a calculated one from the Alexandria database"}, "values": {"filled_shells": {"Cu 3d": {"electrons_per_atom": 9.2, "centre_eV": -4.17, "lower_mark_eV": -6.5, "upper_mark_eV": -2.3}, "Rh 4d": {"electrons_per_atom": 7.0, "centre_eV": -3.05, "lower_mark_eV": -6.9, "upper_mark_eV": -0.5}, "O 2p": {"electrons_per_atom": 4.9, "centre_eV": -4.27, "lower_mark_eV": -7.0, "upper_mark_eV": -1.2}}, "states_at_the_fermi_level_per_eV_per_atom": 0.5, "mean_states_per_eV_per_atom_in_ranges_from_the_fermi_level": {"−1.5 to 0 eV": 0.68, "−0.3 to 0 eV": 0.51, "0 to 0.3 eV": 0.32, "0 to 1.5 eV": 0.25}, "shares_at_the_fermi_level_percent": {"Rh 4d": 51, "O 2p": 42, "Cu 3d": 4, "the rest": 4}, "states_at_the_fermi_level_per_eV_per_atom_of_its_element": {"Cu 3d": 0.089, "Rh 4d": 1.28, "O 2p": 0.35}}, "ground_state": {"method": "r²SCAN+U", "program": "our DFT code", "energy_above_hull_meV_per_atom": 70, "magnetic_order": "ferrimagnetic", "kind_of_order_is_decided_in_this_method": false}, "notes_on_the_results": {"notes": ["Within 1.5 eV of the Fermi level the density of states, per eV and atom and averaged over about 0.1 eV, is highest (0.82) at −1.25 eV. It stays above half of that from −1.93 to +0.08 eV, which reaches beyond those 1.5 eV. Within 1.5 eV of the Fermi level it is lowest (0.045) at +0.45 eV.", "The remaining notes are on the crystal's structure and ground state.", "The electrons with a U may settle in several states, and this is the lowest that a search found in this cell.", "The crystal comes out as a metal with its U, which suits insulators: a U favours moments, and an order of charges or orbitals that would open a gap can be missed."]}, "run_times": {"this_property": ["Our DFT code, r²SCAN+U single point with density of states (10 atoms, 432 k-points, 3,024-point k-mesh for the density of states, spin-polarised): 58 s on 16 vCPUs (AMD EPYC)."]}}